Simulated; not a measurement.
{"formula": "AcMgGeCl", "space_group": "R-3m", "property": "spin–orbit splittings at the band edges", "method": {"name": "r²SCAN with spin–orbit coupling", "program": "dft", "known_error": "In our tests on 11 semiconductors with no atom heavier than tellurium, r²SCAN's split-off energies were typically 5% under the measured ones (in Carrier and Wei, arXiv:cond-mat/0403409), while its gaps are usually too narrow, and its spin splittings have had only one test against measurement (Sakano et al., arXiv:1205.3005)."}, "notes": ["The bands, and so the gap, were made self-consistent with spin–orbit coupling, with no atom moved.", "The crystal has an inversion, which with time reversal keeps every level twofold, so no band's spins are split.", "Coordinates of k are in the reciprocal axes of the conventional cell.", "The remaining notes are on the crystal's structure and ground state.", "The gap in r²SCAN+rVV10 is typically 20 to 30% too narrow, by our tests."], "caution": "The crystal's structure or ground state is in some doubt; see the notes after the results.", "values": {"r²SCAN_gap_without_the_coupling_eV": 1.23, "r²SCAN_gap_with_the_coupling_eV": 1.2, "valence_top_at": "Γ", "conduction_bottom_at": "zone-boundary point k = (0.5, 0, 0.5)", "valence_spin_splitting_meV": 0, "valence_spin_splitting_coefficient_α_eV_Å": 0, "conduction_spin_splitting_meV": 0, "conduction_spin_splitting_coefficient_α_eV_Å": 0}, "structure": {"cell": {"a": 4.611, "c": 36.011}, "sites": [["Ac", "6c", 0, 0, 0.098], ["Mg", "6c", 0, 0, 0.308], ["Ge", "6c", 0, 0, 0.3846], ["Cl", "6c", 0, 0, 0.1936]], "relaxed_in": "r²SCAN+rVV10", "starting_structure": "a calculated one from the Alexandria database"}, "ground_state": {"method": "r²SCAN+rVV10", "program": "dft", "energy_above_hull_meV_per_atom": 8, "magnetic_order": "none"}, "notes_on_the_results": {"notes": ["Without the coupling, neither edge is a threefold level that lies clear of the other bands, so no split-off energy is given.", "The remaining notes are on the crystal's structure and ground state.", "The crystal's strongest bonds, judged by their lengths, formed layers before its relaxation, and now form a three-dimensional network."]}, "run_times": {"this_property": ["r²SCAN single point, 2 runs (8 atoms): 13 s (49 k-points) and 20 s (169 k-points) on 4 vCPUs (Intel Xeon).", "r²SCAN single point with band energies, 6 runs (8 atoms, 49 k-points): from 12 s (bands at 9 k-points) to 29 s (bands at 57 k-points) on 4 vCPUs (Intel Xeon), summing to 1.7 min.", "r²SCAN+SOC single point with band energies (8 atoms, 49 k-points, with a search for the band edges over many further k-points): 2.3 min on 16 vCPUs (Intel Xeon).", "Together these used 46 vCPU-minutes."]}}